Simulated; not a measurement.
{"formula": "LiNbAs2O7", "space_group": "P1", "property": "point defect", "of": {"defect": "As vacancy", "site_is_one_of": [["As", "1a", 0.1133, 0.7412, 0.5537], ["As", "1a", 0.466, 0.5383, 0.96]]}, "method": {"name": "r²SCAN supercell at one k-point, searched from several starting structures in PBEsol, corrected for its size, and set against HSE06's band edges", "program": "VASP 6.6.1, with our DFT code for the band edges and the permittivity, and pydefect 0.10.1 for the correction"}, "notes": ["Charges from +3 to −1 were calculated, in a supercell of 66 atoms whose images lie 10.1 Å apart. There, at one mean-value k-point, away from Γ, VASP relaxed ten defect structures with PBEsol, and then, with r²SCAN, the best at each charge that the defect held. A relaxation stops, often at its first step in the second functional, once it is predicted to gain under 4 meV more in the first or 8 meV in the second, and that gain is counted. One that runs out of steps may have up to 50 meV left. The size correction (after Kumagai and Oba) uses a static permittivity of 9.3 to 15.9 by axis.", "The remaining notes are on the crystal's structure and ground state.", "In a wide-gap oxide of Ti, V, Nb, Ta, Mo or W, the gap in r²SCAN is typically 0 to 15% below the measured edge of absorption, by our tests."], "caution": "Some of these results are doubtful; see the notes after them.", "values": {"stable_charges": null, "transition_levels": null, "formation_energy_with_fermi_level_at_valence_band_top_eV": null, "formation_energy_with_fermi_level_in_mid_gap_eV": null}, "structure": {"cell": {"a": 5.055, "b": 5.184, "c": 6.157, "alpha": 109.6, "beta": 100.72, "gamma": 98.46}, "sites": [["Li", "1a", 0, 0, 0], ["Nb", "1a", 0.6222, 0.1454, 0.419], ["As", "1a", 0.1133, 0.7412, 0.5537], ["As", "1a", 0.466, 0.5383, 0.96], ["O", "1a", 0.2137, 0.705, 0.8228], ["O", "1a", 0.3211, 0.1767, 0.2532], ["O", "1a", 0.3975, 0.8043, 0.4601], ["O", "1a", 0.6309, 0.4143, 0.732], ["O", "1a", 0.7106, 0.8586, 0.133], ["O", "1a", 0.8906, 0.4387, 0.3637], ["O", "1a", 0.9639, 0.0148, 0.636]], "relaxed_in": "r²SCAN", "starting_structure": "a calculated one from the Alexandria database"}, "ground_state": {"method": "r²SCAN", "program": "our DFT code", "energy_above_hull_meV_per_atom": 50, "magnetic_order": "none"}, "notes_on_the_results": {"notes": ["The band edges are HSE06's, by our DFT code, 4.3 eV apart. Aligned by the mean electrostatic potential, HSE06's valence-band top lies 0.52 eV below r²SCAN's, and its conduction-band bottom 0.46 eV above r²SCAN's, whose gap is 3.31 eV with the supercell's settings. Unless it is said below, a deep level stays put while those edges move, so its depth changes by that edge's shift.", "The defect's levels aren't settled, since at a charge of +3, +1 and −1 the whole cell rearranged. Started from the same rearrangement, the perfect supercell gains nothing that matters in PBEsol, so the rearrangement is the defect's own, and reaches too far for this cell.", "These further numbers aren't settled. States at a charge of +3, +1 and −1 aren't counted, since the whole cell rearranged. If they are counted, then by r²SCAN's own states, at +3, +1 and −1, (+3/−1) lies 1.57 eV above the valence-band top, and the uncounted state at a charge of +1 misses being stable by 0.22 eV. The formation energy in mid-gap is then 3.07 eV, under the conditions of growth that favour the defect most."], "on_the_method": {"known_error": "This sort of defect wasn't checked systematically, but donors' levels deeper than 0.1 eV were 0.4 eV from measured ones on average, and anion vacancies' 0.6 eV; formation energies were 0.5 eV off for Schottky and Frenkel pairs, nearly all in halides, and a like calculation of neutral oxygen vacancies was 0.8 eV off."}}, "run_times": {"this_property": ["Our DFT code, r²SCAN single point (11 atoms, 80 k-points): 26 s on 4 vCPUs (Intel Xeon).", "Our DFT code, HSE06 single point with band energies (11 atoms, 45 k-points, bands at 3 k-points): 55 s on 16 vCPUs (Intel Xeon).", "Our DFT code, r²SCAN single point with band energies (11 atoms, 140 k-points, bands at 4 k-points): 39 s on 4 vCPUs (Intel Xeon).", "Our DFT code, r²SCAN DFPT Γ-point phonons, permittivity and Born charges with their ground state (11 atoms, 80 k-points, further k-points of its own for the field's response): 47 s on 16 vCPUs (Intel Xeon).", "pydefect, finite-size charge corrections, 16 runs: 2 to 3 s each on 4 vCPUs (Intel Xeon), summing to 35 s.", "Its runs, timed or not, include those on the perfect crystal, and any on an element, but not those behind its hull of competing phases."]}}